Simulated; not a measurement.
{"formula": "C4H12N4O6", "space_group": "C2/c", "property": "spin–orbit splittings at the band edges", "method": {"name": "r²SCAN with spin–orbit coupling", "program": "dft", "known_error": "In our tests on 11 semiconductors with no atom heavier than tellurium, r²SCAN's split-off energies were typically 5% under the measured ones (in Carrier and Wei, arXiv:cond-mat/0403409), while its gaps are usually too narrow, and its spin splittings have had only one test against measurement (Sakano et al., arXiv:1205.3005)."}, "notes": ["The bands, and so the gap, were made self-consistent with spin–orbit coupling, with no atom moved.", "The crystal has an inversion, which with time reversal keeps every level twofold, so no band's spins are split.", "Coordinates of k are in the reciprocal axes of the conventional cell.", "The remaining notes are on the crystal's structure and ground state.", "In a crystal of molecules, the gap in r²SCAN+rVV10 was typically 35 to 45% narrower than by G₀W₀ in our tests."], "structure": {"cell": {"a": 14.353, "b": 5.811, "c": 11.765, "beta": 118.67}, "sites": [["C", "8f", 0.1677, 0.1847, 0.3733], ["C", "8f", 0.2413, 0.1636, 0.6103], ["H", "8f", 0.0837, 0.1055, 0.4683], ["H", "8f", 0.0962, 0.2312, 0.2851], ["H", "8f", 0.1222, 0.3841, 0.4833], ["H", "8f", 0.1841, 0.0025, 0.3692], ["H", "8f", 0.2207, 0.1966, 0.6866], ["H", "8f", 0.2399, 0.5181, 0.3895], ["O", "8f", 0.028, 0.0888, 0.6268], ["O", "8f", 0.0462, 0.46, 0.643], ["O", "8f", 0.1115, 0.3084, 0.9575], ["N", "8f", 0.0119, 0.7131, 0.3951], ["N", "8f", 0.1461, 0.2146, 0.4842]], "relaxed_in": "r²SCAN+rVV10", "starting_structure": "a measured one from the Crystallography Open Database"}, "values": {"r²SCAN_gap_without_the_coupling_eV": 3.95, "r²SCAN_gap_with_the_coupling_eV": 3.95, "valence_top_at": "near k = (0, 0.44, 0)", "conduction_bottom_at": "zone-boundary point k = (1, 0, 0)", "valence_spin_splitting_meV": 0, "valence_spin_splitting_coefficient_α_eV_Å": 0, "conduction_spin_splitting_meV": 0, "conduction_spin_splitting_coefficient_α_eV_Å": 0}, "ground_state": {"method": "r²SCAN+rVV10", "program": "dft", "energy_above_hull_meV_per_atom": 434, "magnetic_order": "none"}, "notes_on_the_results": {"notes": ["Without the coupling, neither edge is a threefold level that lies clear of the other bands, so no split-off energy is given.", "The remaining notes are on the crystal's structure and ground state.", "Its volume ends 7% smaller than in the measured structure from which it began. The calculation leaves out thermal and zero-point expansion."]}, "run_times": {"this_property": ["r²SCAN single point, 2 runs (52 atoms): 8 s (24 k-points) and 21 s (108 k-points) on 16 vCPUs (Intel Xeon).", "r²SCAN single point with band energies, 2 runs (52 atoms, 24 k-points): 14 s (bands at 66 k-points) and 16 s (bands at 22 k-points) on 16 vCPUs.", "r²SCAN+SOC single point with band energies (52 atoms, 24 k-points, with a search for the band edges over many further k-points): 37 s on 16 vCPUs (Intel Xeon).", "Together these used 26 vCPU-minutes."]}}